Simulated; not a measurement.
{"formula": "Zr3Sn", "space_group": "Pm-3n", "property": "surface energy and work function", "of": {"face": "(1 1 0)", "termination": "half a plane of Sn, with Zr at 1.00 Å beneath it as cut"}, "method": {"name": "r²SCAN on a slab", "program": "dft", "known_error": "In our r²SCAN tests on four faces of Fe and Ni, work functions were 0.25 to 1.0 eV too low, and Fe's mean surface energy matched measurement; other magnets' are untested."}, "notes": ["The slab was started in the crystal's magnetic order, and no other was tried at the face.", "The surface stress is rough: in our test on one face of a metal, it went from 0.8 to 1.9 N/m with the mesh and the thickness.", "The cut leaves half of one plane on each side, and a face that ends in a whole plane can have very different values.", "The slab is bare and stoichiometric. A learned potential (PET-OMat) chose its cut and starting positions, from which r²SCAN relaxed it. A reconstruction may have been missed, and no other thickness was tried.", "The values leave out spin–orbit coupling."], "caution": "The crystal's structure or ground state is in some doubt; see the notes after the results.", "values": {"surface_energy_J_per_m2": 1.68, "work_function_eV": 4.11, "tensile_surface_stress_averaged_over_directions_N_per_m": 1.8, "outer_atoms_move_out_from_slab_middle_A": {"Sn": -0.19}}, "structure": {"cell": {"a": 5.637}, "sites": [["Zr", "6c", 0.25, 0, 0.5], ["Sn", "2a", 0, 0, 0]], "relaxed_in": "r²SCAN", "starting_structure": "a calculated one from the Materials Project", "slab": {"atoms": 24, "thickness_A": 12.0, "surface_cell": {"a": 5.64, "b": 7.97, "gamma": 90.0}}}, "ground_state": {"method": "r²SCAN", "program": "dft", "energy_above_hull_meV_per_atom": 24, "magnetic_order": "ferromagnetic"}, "notes_on_the_results": {"notes": ["The cut breaks 26.7 Zr–Sn (3.15 Å) and 22.3 Zr–Zr (2.82 to 3.45 Å) bonds per nm², for the two new faces together.", "Another cut of this face gives 1.66 J/m², as the mean of its two sides.", "The remaining notes are on the crystal's structure and ground state.", "DFT often gives a metal weak moments that the real one lacks, so this one's may not be real."]}, "run_times": {"this_property": ["The learned potential PET-OMat, first guess at the structure, which DFT may not use (8 atoms): 10 s on 4 vCPUs (AMD EPYC).", "The learned potential PET-OMat, screening and relaxations of candidate slabs, 3 runs (at most 96 atoms): from 35 s (1 face) to 1.7 min (8 faces) on 16 vCPUs, summing to 3.0 min.", "r²SCAN relaxation in a fixed cell, 5 runs (spin-polarised, cell with vacuum, 5 steps): from 51 s (16 atoms, 49 k-points) to 7.9 min (24 atoms, 35 k-points) on 16 vCPUs, summing to 15 min.", "r²SCAN single point, 6 runs (spin-polarised): from 28 s (16 atoms, 588 k-points) to 5.2 min (24 atoms, 70 k-points, cell with vacuum) on 16 vCPUs (AMD EPYC), summing to 15 min.", "r²SCAN single point, 3 runs (8 atoms, spin-polarised): from 56 s (1,200 k-points) to 4.3 min (1,218 k-points) on 4 vCPUs (AMD EPYC), summing to 7.5 min.", "Together these used 9.3 vCPU-hours.", "These runs were for 5 cuts of its faces together."]}}